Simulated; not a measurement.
{"formula": "La2MgSn9", "space_group": "P4/mmm", "property": "orbital make-up of the electronic states", "method": {"name": "r²SCAN, with Löwdin's projections of the states", "program": "our DFT code", "known_error": "In our tests on 61 crystals, our DFT code and VASP agreed within 0.05 eV on a centre and 1 point on a share nine times in ten, but another choice of orbitals often changes a share by 10 to 60% of itself, and typically moves a centre by 0.1 eV, or by 0.3 for an early metal's d and 0.7 for a metal's p."}, "notes": ["Our DFT code projects the states on free atoms' orbitals, made orthogonal by Löwdin's method, and our own script averages over energy, so counts and shares are approximate.", "A shell's centre is the mean energy of the middle 80% of its filled states, over all its element's atoms, and its marks are the means around their 10% and 90% points. Its count includes its share of the bonds, so a formally empty shell has one too.", "Energies are from the Fermi level, and states are counted down to −12 eV, or −17 for La 5d, Sn 5s and Sn 5p. A shell may have gaps between its marks, so its centre is a mean and needn't be a level. Weight in a distant band can pull a mark far out, and the centre too.", "Densities of states are of both spins, and are converged to about 5%, except beside narrow peaks and in dips. Those at the Fermi level are averaged over about 0.1 eV, so beside a steep edge they take in its tail.", "The rest of the states lies in shells that aren't named, such as most elements' outer s, or in no orbital, as between the atoms. Most metals' empty p shells aren't projected on, so their neighbours' counts and shares take in part of that weight.", "The d shell of La is wide enough to take in part of the neighbours' states, so its weight in the filled states and at the Fermi level can be too high.", "The f shell of La is empty in the free atom, so its count is mixed in from other states, and its weight in the filled states and at the Fermi level depends much on the projection.", "These states are calculated without spin–orbit coupling, which would split Sn 5p.", "The remaining notes are on the crystal's structure and ground state.", "r²SCAN puts grey tin, the reference for Sn, about 0.1 eV per atom too far below white tin, the metal (against the real difference in Mehl et al., arXiv:2010.07168). So a metal's formation energy can be about 0.1 eV too high for each Sn atom, as our fit to measured intermetallics also finds, with a wide scatter. That changes its energy above the hull only where elemental Sn is a competing phase."], "structure": {"cell": {"a": 4.779, "c": 14.144}, "sites": [["La", "2g", 0, 0, 0.3342], ["Mg", "1a", 0, 0, 0], ["Sn", "1c", 0.5, 0.5, 0], ["Sn", "2e", 0, 0.5, 0.5], ["Sn", "2h", 0.5, 0.5, 0.3267], ["Sn", "4i", 0, 0.5, 0.1546]], "relaxed_in": "r²SCAN", "starting_structure": "a calculated one from the Alexandria database"}, "values": {"filled_shells": {"La 5d": {"electrons_per_atom": 2.4, "centre_eV": -2.87, "lower_mark_eV": -7.4, "upper_mark_eV": -0.6}, "La 4f": {"electrons_per_atom": 0.2, "centre_eV": -1.27, "lower_mark_eV": -4.5, "upper_mark_eV": -0.1}, "Sn 5s": {"electrons_per_atom": 1.6, "centre_eV": -6.95, "lower_mark_eV": -9.7, "upper_mark_eV": -2.2}, "Sn 5p": {"electrons_per_atom": 2.5, "centre_eV": -2.97, "lower_mark_eV": -7.7, "upper_mark_eV": -0.7}}, "states_at_the_fermi_level_per_eV_per_atom": 0.52, "mean_states_per_eV_per_atom_in_ranges_from_the_fermi_level": {"−1.5 to 0 eV": 0.46, "−0.3 to 0 eV": 0.45, "0 to 0.3 eV": 0.57, "0 to 1.5 eV": 0.61}, "shares_at_the_fermi_level_percent": {"Sn 5p": 58, "La 5d": 16, "Sn 5s": 11, "La 4f": 6, "the rest": 8}, "states_at_the_fermi_level_per_eV_per_atom_of_its_element": {"La 5d": 0.5, "La 4f": 0.19, "Sn 5s": 0.079, "Sn 5p": 0.4}}, "ground_state": {"method": "r²SCAN", "program": "our DFT code", "energy_above_hull_meV_per_atom": 74, "magnetic_order": "none"}, "notes_on_the_results": {"notes": ["Within 1.5 eV of the Fermi level the density of states, per eV and atom and averaged over about 0.1 eV, is highest (0.68) at +1.20 eV. Within 1.5 eV of the Fermi level it is lowest (0.30) at −0.40 eV."]}, "run_times": {"this_property": ["Our DFT code, r²SCAN single point with density of states (12 atoms, 192 k-points, 980-point k-mesh for the density of states): 25 s on 16 vCPUs (AMD EPYC)."]}}